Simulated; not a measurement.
{"formula": "SrEuAg2Sb2", "space_group": "P-3m1", "property": "orbital make-up of the electronic states", "method": {"name": "r²SCAN+rVV10, with Löwdin's projections of the states", "program": "our DFT code", "known_error": "In our tests on 61 crystals, our DFT code and VASP agreed within 0.05 eV on a centre and 1 point on a share nine times in ten, but another choice of orbitals often changes a share by 10 to 60% of itself, and typically moves a centre by 0.1 eV, or by 0.3 for an early metal's d and 0.7 for a metal's p."}, "notes": ["Our DFT code projects the states on free atoms' orbitals, made orthogonal by Löwdin's method, and our own script averages over energy, so counts and shares are approximate.", "A shell's centre is the mean energy of the middle 80% of its filled states, over all its element's atoms, and its marks are the means around their 10% and 90% points. Its count includes its share of the bonds, so a formally empty shell has one too.", "Energies are from the Fermi level, and states are counted down to −12 eV, or −17 for Eu 5d, Sb 5s and Sb 5p. A shell may have gaps between its marks, so its centre is a mean and needn't be a level. Weight in a distant band can pull a mark far out, and the centre too.", "Densities of states are of both spins, and are converged to about 5%, except beside narrow peaks and in dips. Those at the Fermi level are averaged over about 0.1 eV, so beside a steep edge they take in its tail.", "The rest of the states lies in shells that aren't named, such as most elements' outer s, or in no orbital, as between the atoms. Most metals' empty p shells aren't projected on, so their neighbours' counts and shares take in part of that weight.", "The empty d shell of Sr is projected on for the shares, and not for the counts.", "The d shells of Sr and Eu are wide enough to take in part of the neighbours' states, so their weight in the filled states and at the Fermi level can be too high.", "These states are calculated without spin–orbit coupling, which would split Eu 4f and Sb 5p.", "The remaining notes are on the crystal's structure and ground state.", "r²SCAN can make the volume of a compound of divalent Eu 5% too small."], "caution": "The crystal's structure or ground state is in some doubt; see the notes after the results.", "values": {"filled_shells": {"Eu 5d": {"electrons_per_atom": 1.6, "centre_eV": null, "lower_mark_eV": null, "upper_mark_eV": -1.3}, "Eu 4f": {"electrons_per_atom": 6.9, "centre_eV": -0.35, "lower_mark_eV": -0.4, "upper_mark_eV": -0.3}, "Ag 4d": {"electrons_per_atom": 9.8, "centre_eV": -5.6, "lower_mark_eV": -6.1, "upper_mark_eV": -4.7}, "Sb 5s": {"electrons_per_atom": 1.6, "centre_eV": -10.0, "lower_mark_eV": -10.4, "upper_mark_eV": -6.6}, "Sb 5p": {"electrons_per_atom": 4.3, "centre_eV": -2.84, "lower_mark_eV": -5.8, "upper_mark_eV": -1.5}}, "states_at_the_fermi_level_per_eV_per_atom": 0.095, "mean_states_per_eV_per_atom_in_ranges_from_the_fermi_level": {"−1.5 to 0 eV": 0.9, "−0.3 to 0 eV": null, "0 to 0.3 eV": 0.11, "0 to 1.5 eV": 0.43}, "shares_at_the_fermi_level_percent": {"Eu 5d": 30, "Eu 4f": 28, "Sb 5p": 16, "Sr 4d": 11, "Ag 4d": 4, "Sb 5s": 1, "the rest": 11}, "states_at_the_fermi_level_per_eV_per_atom_of_its_element": {"Sr 4d": 0.06, "Eu 5d": 0.17, "Eu 4f": 0.16, "Ag 4d": 0.012, "Sb 5s": 0.004, "Sb 5p": 0.044}}, "structure": {"cell": {"a": 4.751, "c": 8.368}, "sites": [["Sr", "1a", 0, 0, 0], ["Eu", "1b", 0, 0, 0.5], ["Ag", "2d", "1/3", "2/3", 0.2623], ["Sb", "2d", "1/3", "2/3", 0.7437]], "relaxed_in": "r²SCAN+rVV10", "starting_structure": "a calculated one from the Open Quantum Materials Database"}, "ground_state": {"method": "r²SCAN+rVV10", "program": "our DFT code", "energy_above_hull_meV_per_atom": 2, "magnetic_order": "antiferromagnetic", "kind_of_order_is_decided_in_this_method": false}, "notes_on_the_results": {"notes": ["Part of Eu 5d lies far down, among the s bands, which pull its lower mark down to −9.7 eV, and can pull its centre too, which comes out at −3.75 eV, so neither is given as a value.", "No value is given for the mean density of states from −0.3 to 0 eV, since the k-mesh may be too coarse for it.", "Within 1.5 eV of the Fermi level the density of states, per eV and atom and averaged over about 0.1 eV, is highest (5.71) at −0.35 eV. It stays above half of that from −0.42 to −0.28 eV. Within 1.5 eV of the Fermi level it is lowest (0.037) at −0.65 eV.", "The remaining notes are on the crystal's structure and ground state.", "The magnetic order is undecided, since the lowest states are too close to rank with confidence.", "r²SCAN puts europium's filled 4f states too high, which often closes a gap. In that functional the crystal's electrons nearly fill whole bands, so the real one may well be a semiconductor.", "r²SCAN+rVV10 can choose the wrong magnetic order in a metal."]}, "run_times": {"this_property": ["Our DFT code, r²SCAN+rVV10 single point with density of states, 2 runs (12 atoms, 243 k-points, 1,024-point k-mesh for the density of states, spin-polarised): 51 to 59 s each on 16 vCPUs (Intel Xeon).", "Of these, the runs added for the analysis of the shells (methods run: r²SCAN+rVV10) used 14 vCPU-minutes.", "Of these, the runs added for the analysis of the Fermi level (methods run: r²SCAN+rVV10) used 16 vCPU-minutes.", "A calculation may also rest on runs that weren't added for it."]}}